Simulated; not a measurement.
{"formula": "C10H12INO6S", "space_group": "P1", "property": "relaxed structure and formation energy", "method": {"name": "r²SCAN+rVV10", "program": "dft", "known_error": "On molecular and organic crystals with hydrogen in our tests, none with a Hubbard U, it put 14 formation energies 0.1 eV per atom below their measured enthalpies, and made volumes 5% too small, on average. Its competing phases and elements may have used any of our builds. Put on one zero, their energies agreed within 0.13 meV per atom in nine of ten, but about one magnetic run in fifty ended in another state."}, "notes": ["The values with spin–orbit coupling rest on a further run, with no atom moved. All the others leave it out.", "The hull is built from a list of measured and predicted phases of these elements, in the same method. Most of those were relaxed by a learned potential and then loosely by DFT, which in a few left the potential's cell as it was.", "The formation energy leaves out zero-point energy, which matters with so much hydrogen, and in our tests those of compounds rich in N–H bonds lay 0.06 to 0.19 eV per atom below their measured enthalpies.", "The cohesive energy is relative to free atoms, and not to free molecules.", "An organic compound can lie far above the hull and still keep, since its bonds change only over high barriers.", "The groups are judged by their atoms' distances, and leave out bonds to metals.", "A label such as C1 counts that element's sites, in the structure's order.", "The formation energy is relative to graphite, H₂ molecules, O₂ molecules, N₂ molecules, orthorhombic S₈ and solid I₂.", "Our list of phases has no other structure of this formula, so none was compared.", "In a crystal of molecules, the gap in r²SCAN+rVV10 was typically 35 to 45% narrower than by G₀W₀ in our tests."], "values": {"formation_energy_eV_per_atom": -0.264, "energy_above_hull_meV_per_atom": 380, "cohesive_energy_eV_per_atom": 4.51, "band_gap_eV": 3.8, "gap_is_direct": true, "least_direct_gap_eV": 3.8, "density_g_per_cm3": 2.17, "volume_Å3_per_atom": 9.93, "magnetic_order": "none", "formation_energy_with_spin_orbit_eV_per_atom": -0.262, "band_gap_with_spin_orbit_eV": 3.78, "least_direct_gap_with_spin_orbit_eV": 3.78, "covalent_groups_of_non_metals_per_formula_unit": {"C10H12INO6S": 1}, "dimensions_of_bonding": 0, "is_polar": true, "nearest_neighbours_Å": {"H–N": 1.03, "C–H": 1.08, "C–O": 1.22, "C–C": 1.39, "O–S": 1.44, "H–O": 1.75, "O–I": 1.81}, "neighbours": {"C1 and C14": "2 C at 1.39 Å (119° apart) and 1 S at 1.77 Å", "C2 and C12": "2 C at 1.39 Å (121° apart) and 1 I at 2.14 to 2.15 Å", "C3 and C7": "1 H at 1.09 Å, 1 N at 1.46 Å and 2 C at 1.52 to 1.53 Å", "C4 and C8": "2 O at 1.22 to 1.33 Å (124° apart) and 1 C at 1.52 to 1.53 Å", "C5 and C9": "3 H at 1.09 Å and 1 O at 1.45 Å", "C6 and C10": "3 H at 1.09 Å and 1 C at 1.52 Å", "C11, C13, C15, C16, C17, C18, C19 and C20": "1 H at 1.08 Å and 2 C at 1.39 Å (C–C–C 120 to 121°)", "H1, H2, H3, H4, H5, H6, H7, H9, H10, H11, H12, H13, H14, H15, H16, H17, H18, H19, H20, H22, H23 and H24": "1 C at 1.08 to 1.09 Å", "H8": "1 N at 1.03 Å, facing 1 O at 1.76 Å (N–H···O 155°)", "H21": "1 N at 1.04 Å, facing 1 O at 1.75 Å (N–H···O 158°)", "O1, O8, O9 and O12": "1 S at 1.44 Å", "O2 and O7": "1 C at 1.22 Å", "O3 and O6": "2 C at 1.33 to 1.45 Å (117 to 118° apart)", "O4 and O10": "1 I at 1.81 Å", "O5 and O11": "1 H at 1.75 to 1.76 Å (bonded to another atom) and 1 I at 1.84 Å", "N1 and N2": "1 H at 1.03 to 1.04 Å, 1 C at 1.46 Å and 1 S at 1.62 Å (C–N–S 119°)", "S1 and S2": "2 O at 1.44 Å (121° apart), 1 N at 1.62 Å and 1 C at 1.77 Å", "I1 and I2": "2 O at 1.81 to 1.84 Å (93° apart) and 1 C at 2.14 to 2.15 Å"}, "lowest_mixture_of_other_formulas": [{"formula": "H2O", "space_group": "R-3", "share_of_atoms": 0.387, "formation_energy_eV_per_atom": -1.067, "structure_is_from": "the Materials Project"}, {"formula": "C", "share_of_atoms": 0.29}, {"formula": "NH4I", "space_group": "P4/nmm", "share_of_atoms": 0.194, "formation_energy_eV_per_atom": -0.499, "structure_is_from": "the Materials Project"}, {"formula": "CO2", "space_group": "Pa-3", "share_of_atoms": 0.097, "formation_energy_eV_per_atom": -1.384, "structure_is_from": "the Materials Project"}, {"formula": "S", "share_of_atoms": 0.032}], "energy_above_that_mixture_meV_per_atom": 380}, "structure": {"cell": {"a": 7.275, "b": 7.991, "c": 11.037, "alpha": 100.48, "beta": 96.08, "gamma": 99.83}, "sites": [["C", "1a", 0, 0, 0], ["C", "1a", 0.0068, 0.0357, 0.1287], ["C", "1a", 0.094, 0.5329, 0.6276], ["C", "1a", 0.1209, 0.6536, 0.5354], ["C", "1a", 0.2167, 0.9478, 0.5198], ["C", "1a", 0.273, 0.4627, 0.6528], ["C", "1a", 0.3766, 0.049, 0.8692], ["C", "1a", 0.4076, 0.9326, 0.9614], ["C", "1a", 0.4444, 0.6489, 0.9767], ["C", "1a", 0.567, 0.1197, 0.8334], ["C", "1a", 0.5901, 0.6799, 0.322], ["C", "1a", 0.6164, 0.5461, 0.382], ["C", "1a", 0.6313, 0.8503, 0.3888], ["C", "1a", 0.6794, 0.58, 0.5092], ["C", "1a", 0.6962, 0.886, 0.5155], ["C", "1a", 0.7181, 0.751, 0.5756], ["C", "1a", 0.9335, 0.6934, 1.0007], ["C", "1a", 0.9462, 0.731, 0.1297], ["C", "1a", 0.9611, 0.8275, 0.9364], ["C", "1a", 0.9806, 0.9025, 0.1938], ["H", "1a", 0.0649, 0.6069, 0.7144], ["H", "1a", 0.0842, 0.9924, 0.5048], ["H", "1a", 0.2545, 0.3811, 0.7216], ["H", "1a", 0.3008, 0.3852, 0.5672], ["H", "1a", 0.3251, 0.0531, 0.5741], ["H", "1a", 0.284, 0.9707, 0.7871], ["H", "1a", 0.2601, 0.8962, 0.4317], ["H", "1a", 0.3519, 0.2638, 1.0068], ["H", "1a", 0.3222, 0.6117, 0.0222], ["H", "1a", 0.3917, 0.5695, 0.6892], ["H", "1a", 0.4704, 0.538, 0.9126], ["H", "1a", 0.548, 0.1975, 0.7633], ["H", "1a", 0.5355, 0.6508, 0.2238], ["H", "1a", 0.5683, 0.7058, 0.0453], ["H", "1a", 0.6341, 0.0135, 0.7959], ["H", "1a", 0.6137, 0.9549, 0.3414], ["H", "1a", 0.659, 0.2018, 0.9147], ["H", "1a", 0.728, 0.0183, 0.5678], ["H", "1a", 0.7639, 0.7775, 0.6749], ["H", "1a", 0.9014, 0.5601, 0.9503], ["H", "1a", 0.9398, 0.3161, 0.4929], ["H", "1a", 0.923, 0.6267, 0.1801], ["H", "1a", 0.9529, 0.8004, 0.8361], ["H", "1a", 0.9845, 0.9325, 0.2939], ["O", "1a", 0.0221, 0.3209, 0.9798], ["O", "1a", 0.0856, 0.6072, 0.4228], ["O", "1a", 0.1911, 0.8158, 0.5942], ["O", "1a", 0.2338, 0.2446, 0.3618], ["O", "1a", 0.3546, 0.3596, 0.164], ["O", "1a", 0.4064, 0.7724, 0.9012], ["O", "1a", 0.4374, -0.021, 0.0742], ["O", "1a", 0.6009, 0.258, 0.5275], ["O", "1a", 0.7165, 0.4868, 0.7211], ["O", "1a", 0.714, 0.352, 0.1478], ["O", "1a", 0.8614, 0.2167, 0.3374], ["O", "1a", 0.9823, 0.0909, 0.7859], ["N", "1a", 0.2904, 0.1932, 0.9198], ["N", "1a", 0.9363, 0.3886, 0.5802], ["S", "1a", 0.0627, 0.1619, 0.9132], ["S", "1a", 0.7237, 0.4176, 0.5924], ["I", "1a", 0.0537, 0.2854, 0.2503], ["I", "1a", 0.5515, 0.2988, 0.2545]], "relaxed_in": "r²SCAN+rVV10", "before_relaxation": {"source": "a measured one from the Crystallography Open Database", "space_group": "P1", "cell": {"a": 7.52, "b": 8.105, "c": 11.426, "alpha": 101.53, "beta": 96.26, "gamma": 100.54}, "sites": [["C", "1a", 0, 0, 0], ["C", "1a", 0.0086, 0.0316, 0.1254], ["C", "1a", 0.0801, 0.5388, 0.6195], ["C", "1a", 0.1136, 0.6578, 0.5306], ["C", "1a", 0.2136, 0.939, 0.5164], ["C", "1a", 0.2486, 0.46, 0.6431], ["C", "1a", 0.3636, 0.064, 0.8707], ["C", "1a", 0.4036, 0.9512, 0.9598], ["C", "1a", 0.4306, 0.664, 0.9724], ["C", "1a", 0.5476, 0.142, 0.8374], ["C", "1a", 0.5986, 0.698, 0.3265], ["C", "1a", 0.6216, 0.562, 0.3807], ["C", "1a", 0.6386, 0.864, 0.3935], ["C", "1a", 0.6799, 0.5938, 0.5027], ["C", "1a", 0.6966, 0.887, 0.5164], ["C", "1a", 0.7166, 0.764, 0.5761], ["C", "1a", 0.9306, 0.691, 0.9924], ["C", "1a", 0.9496, 0.731, 0.1184], ["C", "1a", 0.9586, 0.831, 0.9373], ["C", "1a", 0.9796, 0.9, 0.1875], ["H", "1a", 0.0569, 0.6072, 0.6978], ["H", "1a", 0.1051, 0.943, 0.4629], ["H", "1a", 0.225, 0.3826, 0.7017], ["H", "1a", 0.2701, 0.3882, 0.5658], ["H", "1a", 0.2745, 0.0562, 0.5661], ["H", "1a", 0.2832, 0.9917, 0.7951], ["H", "1a", 0.3109, 0.9061, 0.4584], ["H", "1a", 0.3402, 0.303, 0.9605], ["H", "1a", 0.3396, 0.6504, 0.0294], ["H", "1a", 0.359, 0.5518, 0.6784], ["H", "1a", 0.4251, 0.5477, 0.9184], ["H", "1a", 0.5303, 0.2185, 0.7793], ["H", "1a", 0.5551, 0.6767, 0.2375], ["H", "1a", 0.5579, 0.7022, 0.0225], ["H", "1a", 0.6098, 0.0501, 0.7993], ["H", "1a", 0.625, 0.9647, 0.3559], ["H", "1a", 0.6303, 0.2145, 0.9126], ["H", "1a", 0.7352, 0.0102, 0.5627], ["H", "1a", 0.7566, 0.7884, 0.6669], ["H", "1a", 0.9026, 0.5687, 0.9428], ["H", "1a", 0.9365, 0.2962, 0.5309], ["H", "1a", 0.9429, 0.6367, 0.165], ["H", "1a", 0.9501, 0.8088, 0.8467], ["H", "1a", 0.9833, 0.9293, 0.2782], ["O", "1a", 0.0126, 0.3176, 0.9916], ["O", "1a", 0.0906, 0.615, 0.4251], ["O", "1a", 0.1836, 0.821, 0.5918], ["O", "1a", 0.2392, 0.249, 0.3507], ["O", "1a", 0.3635, 0.3759, 0.1638], ["O", "1a", 0.3966, 0.794, 0.902], ["O", "1a", 0.4376, 0.0046, 0.0688], ["O", "1a", 0.5948, 0.2707, 0.5141], ["O", "1a", 0.709, 0.491, 0.7049], ["O", "1a", 0.7223, 0.375, 0.1585], ["O", "1a", 0.8685, 0.2177, 0.333], ["O", "1a", 0.9686, 0.0926, 0.7975], ["N", "1a", 0.2736, 0.199, 0.9246], ["N", "1a", 0.9202, 0.3983, 0.5686], ["S", "1a", 0.0544, 0.1614, 0.9203], ["S", "1a", 0.7159, 0.4263, 0.5799], ["I", "1a", 0.0548, 0.2792, 0.2492], ["I", "1a", 0.554, 0.3183, 0.2521]]}}, "measured": ["Measured at 293 K: a = 7.520 Å, b = 8.105 Å, c = 11.426 Å, α = 101.53°, β = 96.26° and γ = 100.54° (Koposov et al., New Journal of Chemistry, 2005; COD 7050116). The relaxed volume is 7.2% smaller. In the measured cell, the relaxed fractional coordinates put every atom but H within 0.21 Å of its measured place, and every H within 0.65 Å. A measured place of H is often rough, above all where it was found with X-rays, which hardly see H and put it too near the atom that it is bonded to."], "notes_on_the_results": {"notes": ["DFT reaches this structure both by itself and after a learned potential has taken the relaxation's first steps. No distortion of lower symmetry was looked for, except any that an order of spins or orbitals brings, so the crystal may be unstable against one.", "Its volume ends 7% smaller than in the measured structure from which it began. The calculation leaves out thermal and zero-point expansion.", "The strongest bonds, judged by their lengths, form separate C₁₀H₁₂O₆NSI groups, and the shortest contact between those is H–O at 1.75 Å. Between atoms other than H it is O–I at 2.50 Å.", "No moments survive from a start with parallel spins.", "The band gap is direct, at a point near k = (−0.45, 0.41, 0.07). The conduction bands are as low at a point near k = (−0.38, 0.29, 0.27), to within 0.01 eV. Here k is in the reciprocal axes of the conventional cell."]}, "run_times": {"relaxation_and_ground_state": ["The learned potential PET-MAD, first guess at the structure, which DFT may not use (62 atoms): 52 s on 4 vCPUs (Intel Xeon).", "r²SCAN+rVV10 single point, 3 runs (62 atoms): from 12 s (12 k-points) to 28 s (18 k-points, spin-polarised) on 16 vCPUs (AMD EPYC), summing to 67 s.", "r²SCAN+rVV10 relaxation, 3 runs (62 atoms): from 38 s (12 k-points, 11 steps) to 90 s (18 k-points, 14 steps) on 16 vCPUs, summing to 2.9 min.", "r²SCAN+rVV10 single point with band energies, 3 runs (62 atoms, 18 k-points): from 29 s (bands at 30 k-points) to 65 s (bands at 89 k-points) on 16 vCPUs (AMD EPYC), summing to 2.1 min.", "r²SCAN+rVV10+SOC single point with band energies (62 atoms, 12 k-points, bands at 14 k-points): 59 s on 16 vCPUs (AMD EPYC).", "Together these used 2.0 vCPU-hours."]}}